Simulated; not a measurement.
{"formula": "TiTaPd6", "space_group": "P4/mmm", "property": "Bader charges", "method": {"name": "r²SCAN, with Bader's analysis of the density", "program": "our DFT code", "known_error": "In our tests on over 100 crystals, our DFT code's and VASP's mean charges of an element differed by 0.01 e in the median, and by about 0.3 e at most, in perchlorates, where our DFT code's match a calculation with all the electrons."}, "notes": ["A Bader charge is not an oxidation state: in a salt it's usually smaller, and in an alloy it also counts how the atoms share the space.", "Our own script averages the atoms' charges, and gives any maximum of the density on a bond between two like atoms of a non-metal or metalloid to those atoms.", "Electrons between the atoms, as in an electride, count as an atom's unless the density has a maximum there.", "The values leave out spin–orbit coupling.", "The remaining notes are on the crystal's structure and ground state.", "r²SCAN can give a metal moments that are too large, or that the real one lacks, and can choose the wrong order."], "caution": "The crystal's structure or ground state is in some doubt; see the notes after the results.", "values": {"mean_charges_e": {"Ti": 1.51, "Ta": 1.58, "Pd": -0.51}, "mean_basin_volumes_Å3": {"Ti": 9.9, "Ta": 13.0, "Pd": 16.3}}, "structure": {"cell": {"a": 5.551, "c": 3.912}, "sites": [["Ti", "1a", 0, 0, 0], ["Ta", "1c", 0.5, 0.5, 0], ["Pd", "2f", 0, 0.5, 0], ["Pd", "4k", 0.2514, 0.2514, 0.5]], "relaxed_in": "r²SCAN", "starting_structure": "a calculated one from the Alexandria database"}, "ground_state": {"method": "r²SCAN", "program": "our DFT code", "energy_above_hull_meV_per_atom": 73, "magnetic_order": "antiferromagnetic", "kind_of_order_is_decided_in_this_method": false}, "notes_on_the_results": {"notes": ["The remaining notes are on the crystal's structure and ground state.", "The magnetic order is undecided, since the lowest states are too close to rank with confidence."]}, "run_times": {"this_property": ["Our DFT code, r²SCAN single point with Bader charges (16 atoms, 448 k-points, spin-polarised): 45 s on 16 vCPUs (AMD EPYC)."]}}